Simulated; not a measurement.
{"fragment": "CHC(O)O", "formula": "C2HO2", "face": "Ir(211)", "about": "Part of a network of reactions for the thermal atomic layer deposition of Ir on itself. The slab was cut from the crystal at rev-vdW-DF2's lattice (a = 3.859 Å), and is 8.5 Å thick, with its lowest 50% of atoms held. It has (111) terraces three atoms wide, between (100) steps. In rev-vdW-DF2's tests of this slab with Cl, CO and an adatom, a finer k-mesh than the energies' moved an energy of adsorption by up to 0.008 eV (0.4%), a wider cell (where the site was the same) by 0.009 eV (0.5%), and more held layers by 0.02 eV (1.2%), where the percentages are of those energies' mean size.", "method": "Plane-wave PAW DFT. rev-vdW-DF2 made the structures and vibrations, from starts that learned potentials proposed, and r²SCAN+rVV10, optB88-vdW and RPBE are single points on those structures. optB88-vdW is close kin to rev-vdW-DF2, so their agreement shows little, and RPBE has no dispersion, so it binds large fragments too weakly. A star marks what is adsorbed. Each fragment is alone in its cell on a clean face, where a film that grows is crowded and rough. Energies are electronic, with no zero-point energy unless they say so. The slab is Ir72, with its lowest 36 atoms held, in a cell of 1.09 nm² by 25 Å, with a dipole correction. Its k-mesh is 2×2 shifted for structures and 3×3 shifted for energies, which are extrapolated from a Gaussian smearing of 0.2 eV. Each energy had a search for lower electronic states. rev-vdW-DF2's also tested for a magnet, and the other methods have spin only where it found one. Free molecules and solids were relaxed in rev-vdW-DF2 too, in cells and meshes of their own, and each method has one cutoff for them and the slab. Atoms count as bonded within 1.22 times the sum of their covalent radii plus 0.1 Å, and hollows of different stacking aren't told apart. Wavenumbers are with the slab held still, so by the reduced mass the stretch of a bond to one of its atoms is too low, by up to about half where that atom is much the lighter.", "search": "The learned potential PET-MAD relaxed 112 starts, which were made by docking it at random sites. It then tried 64 changes to the lowest. Another learned potential relaxed 144 more starts. DFT relaxed 5 of the proposed structures.", "known_errors": ["Against 9 binding energies of H, O and small molecules on Ru, Rh and Ir, derived from measurements, the mean absolute error was 0.33 eV (29% of the mean size) in rev-vdW-DF2, 0.49 (43%) in r²SCAN+rVV10, 0.33 (29%) in optB88-vdW and 0.29 (25%) in RPBE. In rev-vdW-DF2, all of them were too strong. RPBE's error is mostly that of NH₃ and two alkanes, which it binds too weakly or not at all. In rev-vdW-DF2, 7 differences between them of over 0.2 eV (0.61 on average) were 25% off, and 100% had the right sign. So rev-vdW-DF2 missed our pass mark (0.2 eV and 25%, with differences under 50% off and 85% right in sign). Trends between faces are barely tested. No measured case had a halogen, a precursor or a large ligand, or was on Mo or a compound.", "A random 75 early fragments were searched again, about three times as hard and from another seed. In rev-vdW-DF2 that found a state over 0.1 eV lower (3% of a mean formation energy) in 6 of them, by at most 0.8 eV. The larger ones among them had had about 50 to 65 starts on PET-MAD, where later ones have 112."], "first_starts_that_became_something_else_on_PET-MAD": {"OCHCO*": 1}, "formation_energy_eV": {"reaction": "2 CH4(g) + 2 H2O(g) → CHC(O)O* + 5.5 H2(g)", "rev-vdW-DF2": 2.37, "r²SCAN+rVV10": 2.46, "optB88-vdW": 2.33, "RPBE": 3.8, "range": "1.47 eV, 54% of their mean size (0.13 eV without RPBE)", "signs": "agree"}, "in_rev-vdW-DF2": {"bonded": "C to 2 Ir; O to 1 Ir (×2)", "bonds_to_the_slab_Å": {"C1–Ir(s)": [2.05, 2.09], "O4–Ir(s)": [2.09], "O5–Ir(s)": [2.22]}, "own_bonds_Å": {"C1–H2": 1.1, "C1–C3": 1.49, "C3–O4": 1.3, "C3–O5": 1.28}, "bader_charge_e": -0.79, "bader_charges_e": {"C1": -0.24, "H2": 0.07, "C3": 1.48, "O4": -1.04, "O5": -1.06}, "work_function_eV": {"clean": 5.53, "with_it": 5.61}, "d_band_centre_of_the_bonded_atoms_when_clean_eV": -2.08, "largest_move_of_a_slab_atom_Å": 0.12, "wavenumbers_cm-1": "125 155 228 304 326 446 583 659 708 795 904 1124 1253 1332 2973", "poses_and_their_eV_above_it_on_the_structures_mesh": [["C to 2 Ir; O to 1 Ir (×2)", 0.0], ["C to 2 Ir; O to 1 Ir", 0.17], ["C to 2 Ir; O to 2 Ir", 0.29], ["C to 2 Ir; O to 2 Ir", 0.32], ["C to 2 Ir; O to 1 Ir", 0.34]], "structure_Å": "C1 0.00 0.00 0.78; H2 0.88 -0.23 1.40; C3 -0.73 1.21 1.26; O4 -1.99 1.15 1.55; O5 -0.08 2.31 1.35; Ir(s) 0.43 0.27 -1.25; Ir(s) -1.05 -1.57 -0.02; Ir(s) -3.14 0.23 0.07; Ir(s) 0.74 2.86 -0.63"}, "run_times": ["a search for a fragment's poses with the learned potential PET-MAD (77 atoms): 424 s on 16 vCPUs (Intel Xeon).", "relaxations with a learned potential, and not DFT (77 atoms): 13 s on one shared H100.", "rev-vdW-DF2 relaxation of a slab, 6 runs (72 to 77 atoms): 37 to 162 s each on 16 vCPUs (AMD EPYC, Intel Xeon).", "rev-vdW-DF2 single point on a slab, with a search for lower electronic states, 3 runs (72 to 77 atoms): 23 to 755 s each on 16 vCPUs (AMD EPYC).", "r²SCAN+rVV10 single point on a slab, with a search for lower electronic states, 2 runs (72 to 77 atoms): 120 to 168 s each on 16 vCPUs (AMD EPYC).", "optB88-vdW single point on a slab, with a search for lower electronic states, 2 runs (72 to 77 atoms): 48 to 70 s each on 16 vCPUs (AMD EPYC).", "RPBE single point on a slab, with a search for lower electronic states, 2 runs (72 to 77 atoms): 37 to 126 s each on 16 vCPUs (AMD EPYC, Intel Xeon).", "rev-vdW-DF2 force constants of an adsorbate by finite differences in the DFT code (77 atoms): 786 s on 16 vCPUs (Intel Xeon)."]}